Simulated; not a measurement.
{"film": "amorphous In–Ga–Zn oxide (In:Ga:Zn = 1:1:2)", "defect": "an oxygen vacancy", "method": "Plane-wave PAW DFT in VASP 6.6.1, with the potentials In_d, Ga_d_GW, Zn, O and H, at 450 eV, in a periodic amorphous cell of about 72 metal atoms, made self-consistent at the one k-point (¼, ¼, ¼). Each run begins with a rough one in PBEsol, which in a charged cell gives a BRMIX warning, as it starts from neutral atoms. Every run is a single point at a structure that r²SCAN relaxed in our DFT code, in a cell that a learned potential had quenched. A defect's structure is a minimum from a search about one site. It needn't be the lowest there, nor its charge the stable one. The cell has one defect for about 100 O, and a uniform background cancels any charge. Its O are matched to the perfect film's by the least movement, which also names any vacant site, and a distance from the defect is from the nearest of that site and its H. The O K edge is the absorption of X-rays by one O's 1s electron, in the dipole approximation, as the mean of three polarisations. The cell is made self-consistent, without spin, with a whole 1s electron or half of one taken from that O and from the cell, in the meta-GGA r²SCAN or LAK. With that density held, the empty levels are found at four special k-points. A line's energy is its level, plus the cost in total energy of the whole hole in the same functional, plus one constant for each method, which puts crystalline ZnO's highest peak at 537.6 eV, the median of seven published spectra, which span 1.1 eV. Lines are Gaussians, 1 eV wide at half height, and there are no vibrations or excitations of a second electron. Everything is for 528 to 548 eV. The edge is where the cross-section first reaches 0.25 Mb, the mean energy is weighted by it, and a peak is a maximum that stands out by 3% of the highest. An initial-state shift is the depth of r²SCAN's 1s level with no hole, less the mean in the perfect cell. For that, the levels of the half of the atoms that lie furthest from the defect are aligned with the perfect cell's. The O is the hydroxyl's, or at a vacancy the one within 4 Å whose level the vacancy changes most, up or down. It's compared with the O at the same site of the perfect film. A film's spectrum would be the mean over all its O. The initial-state shifts aren't corrected for the charged defect's periodic images or background. In, Ga and Zn count as bonded to O within 2.65, 2.35 and 2.5 Å, and to H within 2.45, 2.2 and 2.25, and H to O within 1.3.", "film's_making": "The film is modelled by 8 cubic, periodic and stoichiometric cells of 162 atoms, with no surface and no hydrogen of their own. A learned potential cooled each from a melt, at 30 K/ps from 1,900 to 700 K, at no pressure. Most compositions were cooled more slowly, but those like this one then tend to crystallise. r²SCAN relaxed the cells to zero pressure, though a cube keeps a shear stress of about 1 GPa, and aged them: it put a vacancy (neutral, and +2) or a proton at each O, or a hydride beside each metal atom, relaxed, undid that and relaxed again, and kept any form that was over 0.04 eV lower with no O–O or metal–metal bond. A wider search can still find lower ones. A sputtered or ALD film isn't made so, and its structure may differ.", "known_errors": "At three sites in r²SCAN with a whole hole, a 3×3×3 mesh in place of the four k-points changed the cross-section by 1% on average, and moved the edge and peaks by at most 0.1 eV, though a faint peak can come or go. No larger cell was tried, and no second code has repeated a spectrum.", "lab_check": "Six measured peaks of crystalline β-Ga₂O₃, In₂O₃ and Mg(OH)₂ were compared with our nearest ones. On the scale that we had fixed beforehand, from the highest peaks of ZnO and MgO, r²SCAN's with a whole hole were 1.0 eV off on average, or 30% of the peaks' spacing, which misses our bar of 15%. That matched different peaks of MgO, so after seeing the spectra we set the scale here on ZnO alone. On it the miss is 0.5 eV (15%) with a whole hole in either functional, which is no fresh test. Half a hole does as well on the oxides, but gives no separate first peak in the hydroxide. The heights weren't checked, and we found no measured spectrum of a film like these or of a defect.", "series": "O K edges: oxygen vacancies in amorphous In–Ga–Zn oxide (In:Ga:Zn = 1:1:2)", "cell": {"name": "cell 8, site 130", "atoms_with_no_defect": "In18 Ga18 Zn36 O90", "side_Å": 12.73, "film's_density_g/cm³": 5.67}, "charge": "+2", "metals_about_the_vacant_site_in_the_perfect_film": "InGa2", "atoms_within_4_Å_of_the_defect_or_described_below,_by_their_numbers_in_this_cell,_xyz_in_Å": "the vacant site: 0.00 0.00 0.00; Ga 29: -0.11 -1.72 0.50; O 126: -0.46 -1.39 -1.27; O 115: 0.39 -0.42 1.91; In 2: -0.34 1.64 1.71; Ga 28: -0.53 -0.15 -2.64; O 135: -1.95 1.95 0.43; O 91: 1.63 -2.29 0.63; O 129: 0.11 2.62 -1.63; Ga 21: 2.15 -1.17 2.02; O 121: 1.50 2.51 1.25; O 125: -1.31 -2.59 1.56; O 144: -2.00 0.84 -2.69; O 150: -2.07 0.58 2.75; In 10: -2.07 2.51 -1.53; O 114: 3.38 -0.06 1.26; O 89: 1.00 0.59 -3.42; Zn 61: -3.35 0.91 1.30; Zn 53: 1.12 3.54 -0.31; Zn 60: 0.11 -2.71 -2.66; In 12: -1.05 -1.21 3.47; Zn 49: 3.24 1.83 0.89", "about_this_form": ["A wider search in r²SCAN has since found a lower form at this site and charge."], "O": "atom 115", "is": "the most changed O within 4 Å", "neighbours_(and_how_many_O_each_metal_has)": "Ga at 1.91 Å (4 O), Ga at 1.98 Å (4 O), In at 2.19 Å (5 O), In at 2.26 Å (6 O)", "from_the_defect_Å": 2.0, "in_the_perfect_film": "Ga at 1.83 Å (4 O), Zn at 2.07 Å (4 O), In at 2.16 Å (6 O), In at 2.29 Å (6 O)", "moved_from_there_Å": 0.94, "initial-state_shift_in_r²SCAN_eV": 0.9, "of_which_the_change_from_the_perfect_film_eV": 0.92, "absorption_in_the_perfect_film": {"cross-section_in_Mb_at_every_0.5_eV_from_528_eV": {"r²SCAN, whole hole": "0.00 0.00 0.00 0.00 0.00 0.00 0.02 0.06 0.12 0.21 0.38 0.69 1.00 1.10 0.88 0.69 0.80 0.93 1.02 1.18 1.20 1.00 0.75 0.55 0.48 0.52 0.57 0.52 0.40 0.34 0.30 0.25 0.23 0.27 0.31 0.32 0.33 0.32 0.29 0.28 0.29", "r²SCAN, half a hole": "0.00 0.00 0.00 0.00 0.01 0.02 0.05 0.09 0.14 0.22 0.36 0.62 0.89 0.97 0.79 0.72 0.77 0.84 1.05 1.39 1.61 1.41 1.00 0.73 0.67 0.76 0.81 0.69 0.57 0.48 0.38 0.31 0.33 0.36 0.36 0.38 0.38 0.35 0.33 0.33 0.33", "LAK, whole hole": "0.00 0.00 0.00 0.00 0.00 0.01 0.03 0.06 0.12 0.22 0.40 0.69 0.98 1.08 0.85 0.68 0.80 0.93 1.01 1.13 1.12 0.91 0.69 0.52 0.45 0.50 0.56 0.52 0.41 0.34 0.29 0.24 0.23 0.27 0.32 0.32 0.32 0.30 0.28 0.28 0.29"}, "peaks_in_eV_(and_Mb)": {"r²SCAN, whole hole": "534.4 (1.11), 537.8 (1.23), 541.0 (0.57), 546.0 (0.33)", "r²SCAN, half a hole": "534.3 (0.98), 538.0 (1.61), 540.9 (0.82), 545.7 (0.38)", "LAK, whole hole": "534.4 (1.08), 537.7 (1.16), 541.1 (0.56), 545.2 (0.32)"}, "edge_eV": {"r²SCAN, whole hole": 532.65, "r²SCAN, half a hole": 532.65, "LAK, whole hole": 532.61}, "mean_energy_eV": {"r²SCAN, whole hole": 538.52, "r²SCAN, half a hole": 538.89, "LAK, whole hole": 538.5}}, "absorption_with_the_defect": {"cross-section_in_Mb_at_every_0.5_eV_from_528_eV": {"r²SCAN, whole hole": "0.00 0.00 0.00 0.00 0.00 0.00 0.00 0.01 0.06 0.19 0.45 0.97 1.54 1.49 1.06 0.76 0.65 0.71 0.74 0.73 0.76 0.73 0.62 0.53 0.55 0.54 0.52 0.52 0.48 0.41 0.34 0.29 0.26 0.27 0.31 0.36 0.40 0.42 0.40 0.38 0.37", "r²SCAN, half a hole": "0.00 0.00 0.00 0.00 0.00 0.00 0.01 0.04 0.11 0.20 0.37 0.75 1.31 1.49 1.28 1.00 0.91 0.86 0.81 0.88 0.97 0.94 0.77 0.72 0.67 0.64 0.67 0.69 0.63 0.52 0.42 0.35 0.33 0.36 0.40 0.45 0.46 0.45 0.43 0.41 0.39", "LAK, whole hole": "0.00 0.00 0.00 0.00 0.00 0.00 0.00 0.02 0.08 0.25 0.55 1.07 1.49 1.34 0.98 0.73 0.64 0.67 0.70 0.69 0.70 0.67 0.58 0.52 0.54 0.52 0.50 0.51 0.47 0.40 0.34 0.29 0.27 0.27 0.32 0.36 0.41 0.43 0.40 0.37 0.36"}, "peaks_in_eV_(and_Mb)": {"r²SCAN, whole hole": "534.2 (1.61), 538.1 (0.76)", "r²SCAN, half a hole": "534.4 (1.50), 538.2 (0.98), 541.4 (0.69), 546.0 (0.46)", "LAK, whole hole": "534.1 (1.51), 537.9 (0.70), 546.3 (0.43)"}, "edge_eV": {"r²SCAN, whole hole": 532.64, "r²SCAN, half a hole": 532.69, "LAK, whole hole": 532.5}, "mean_energy_eV": {"r²SCAN, whole hole": 538.58, "r²SCAN, half a hole": 538.84, "LAK, whole hole": 538.57}}, "change_from_the_perfect_film_eV": {"edge": {"r²SCAN, whole hole": 0.0, "r²SCAN, half a hole": 0.04, "LAK, whole hole": -0.1}, "mean energy": {"r²SCAN, whole hole": 0.06, "r²SCAN, half a hole": -0.05, "LAK, whole hole": 0.07}}, "run_times": ["r²SCAN ground state, with core levels and field gradients, in VASP, 2 runs (161 to 162 atoms): 467 to 724 s each on 16 vCPUs (AMD EPYC, Intel Xeon).", "r²SCAN single point with a core hole, and its absorption at that density, in VASP, 2 runs (161 to 162 atoms): 1,281 to 2,104 s each on 16 vCPUs (AMD EPYC).", "r²SCAN single point with half a core hole, and its absorption at that density, in VASP, 2 runs (161 to 162 atoms): 1,884 to 2,170 s each on 16 vCPUs (Intel Xeon).", "LAK single point with a core hole, and its absorption at that density, in VASP, 2 runs (161 to 162 atoms): 1,587 to 2,495 s each on 16 vCPUs (AMD EPYC, Intel Xeon).", "LAK ground state, with core levels and field gradients, in VASP, 2 runs (161 to 162 atoms): 707 to 1,160 s each on 16 vCPUs (Intel Xeon)."]}